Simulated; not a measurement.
{"formula": "CsBiIn2Cl6", "space_group": "R3", "property": "relaxed structure and formation energy", "method": {"name": "r²SCAN+rVV10", "program": "dft"}, "notes": ["A learned potential took the relaxation's first steps, and DFT finished it. No distortion of lower symmetry was looked for, except any that an order of spins or orbitals brings, so the crystal may be unstable against one.", "The values with spin–orbit coupling rest on a further run, with no atom moved. All the others leave it out. In our tests on four compounds of Pb, formation energies lay 0.12 eV per atom below measured enthalpies on average without the coupling, and 0.03 below with it.", "The hull is built from a list of measured and predicted phases of these elements, in the same method. Most of those were relaxed by a learned potential and then loosely by DFT, which in a few left the potential's cell as it was.", "Without spin–orbit coupling, which lowers free atoms of Tl, Pb, Bi and Po, the cohesive energy is too high.", "A label such as In1 counts that element's sites, in the structure's order.", "The formation energy is relative to bcc Cs, rhombohedral Bi, fcc In and Cl₂ molecules.", "Our list of phases has no other structure of this formula, so none was compared.", "Without spin–orbit coupling, the gap in r²SCAN+rVV10 of a compound of Pb, Bi or Po can be far wider than the real one, as it is in PbTe and Bi₂Te₃.", "With spin–orbit coupling a gap in r²SCAN+rVV10 is usually too narrow, so it needn't be nearer the real one than the gap without."], "caution": "Some of these results are doubtful; see the notes after them.", "structure": {"cell": {"a": 8.128, "c": 17.613}, "sites": [["Cs", "3a", 0, 0, 0], ["Bi", "3a", 0, 0, 0.4598], ["In", "3a", 0, 0, 0.2336], ["In", "3a", 0, 0, 0.7559], ["Cl", "9b", 0.0567, 0.3185, 0.5337], ["Cl", "9b", 0.0313, 0.7676, 0.3557]], "relaxed_in": "r²SCAN+rVV10", "before_relaxation": {"source": "a calculated one from the Alexandria database", "space_group": "R3", "cell": {"a": 8, "c": 20.867}, "sites": [["Cs", "3a", 0, 0, 0], ["Bi", "3a", 0, 0, 0.4842], ["In", "3a", 0, 0, 0.2843], ["In", "3a", 0, 0, 0.7964], ["Cl", "9b", 0.0165, 0.298, 0.5532], ["Cl", "9b", 0.0296, 0.7511, 0.3983]]}}, "values": {"formation_energy_eV_per_atom": -1.336, "energy_above_hull_meV_per_atom": 160, "cohesive_energy_eV_per_atom": 2.98, "band_gap_eV": 2.99, "gap_is_direct": false, "least_direct_gap_eV": 3.01, "density_g_per_cm3": 3.88, "volume_Å3_per_atom": 33.59, "magnetic_order": "none", "formation_energy_with_spin_orbit_eV_per_atom": -1.288, "band_gap_with_spin_orbit_eV": 2.26, "least_direct_gap_with_spin_orbit_eV": 2.29, "dimensions_of_bonding": 3, "is_polar": true, "nearest_neighbours_Å": {"Bi–Cl": 2.72, "In–Cl": 2.96, "Cs–Cl": 3.31}, "neighbours": {"Cs": "6 Cl (3 at 3.31 and 3 at 3.49 Å)", "Bi": "6 Cl (3 at 2.72 and 3 at 2.73 Å) [BiCl₆ octahedron, angles 80 to 99°]", "In1": "6 Cl (3 at 2.96 and 3 at 3.28 Å)", "In2": "6 Cl (3 at 3.18 and 3 at 3.24 Å)", "Cl1": "1 Bi at 2.72 Å, 2 In at 3.24 and 3.28 Å and 1 Cs at 3.49 Å", "Cl2": "1 Bi at 2.73 Å, 2 In at 2.96 and 3.18 Å and 1 Cs at 3.31 Å"}, "shortest_distances_of_other_pairs_Å": {"Bi–In": 3.99}, "lowest_mixture_of_other_formulas": [{"formula": "Cs3In2Cl9", "space_group": "R-3c", "share_of_atoms": 0.467, "formation_energy_eV_per_atom": -1.942, "structure_is_from": "the Materials Project"}, {"formula": "InCl3", "space_group": "C2/m", "share_of_atoms": 0.3, "formation_energy_eV_per_atom": -1.461, "structure_is_by_analogy": true}, {"formula": "In7Cl9", "space_group": "Pa-3", "share_of_atoms": 0.133, "formation_energy_eV_per_atom": -1.137, "structure_is_from": "the Materials Project"}, {"formula": "Bi", "share_of_atoms": 0.1}], "energy_above_that_mixture_meV_per_atom": 160}, "notes_on_the_results": {"notes": ["The crystal's relaxation moved far from the starting structure.", "Through its 6 Cl, Bi shares a face with 1 In, edges with 3 In, and corners with 3 In. Through its 6 Cl, In1 shares a face with 1 Bi, and corners with 3 Bi and 6 In (In–Cl–In 110 to 139°). Through its 6 Cl, In2 shares edges with 3 Bi, and corners with 6 In (In–Cl–In 110 to 139°). That count leaves out Cs.", "No moments survive from a start with parallel spins.", "The band gap is indirect, from a point near k = (0, 0, 0.83) to the zone-boundary point k = (0, 0, 1.5). At their nearest, the two edges' k-points lie 0.24 Å⁻¹ apart. The least direct gap lies at the zone-boundary point k = (0, 0, 1.5). Here k is in the reciprocal axes of the conventional cell."], "on_the_method": {"known_error": "On compounds with a large volume per atom in our tests, it missed measured formation enthalpies by 0.06 eV per atom and volumes by 1.7% on average. Its competing phases and elements may have used any of our builds. Put on one zero, their energies agreed within 0.13 meV per atom in nine of ten, but about one magnetic run in fifty ended in another state."}}, "run_times": {"relaxation_and_ground_state": ["The learned potential PET-MAD, first guess at the structure, which DFT may not use (10 atoms): 15 s on 4 vCPUs (Intel Xeon).", "r²SCAN+rVV10 single point, 3 runs (10 atoms): from 9 s (3×3×3 k-mesh) to 24 s (3×3×3 k-mesh, spin-polarised) on 4 vCPUs (Intel Xeon), summing to 54 s.", "r²SCAN+rVV10 relaxation, 2 runs (10 atoms, 3×3×3 k-mesh): 13 s (2 steps) and 38 s (11 steps) on 4 vCPUs (Intel Xeon).", "r²SCAN+rVV10 single point with band energies (10 atoms, 3×3×3 k-mesh, bands at 48 k-points): 9 s on 16 vCPUs (Intel Xeon).", "r²SCAN+rVV10 single point with band energies (10 atoms, 3×3×3 k-mesh, bands at 10 k-points): 12 s on 4 vCPUs (Intel Xeon).", "r²SCAN+rVV10+SOC single point with band energies, 2 runs (10 atoms, 3×3×3 k-mesh): 13 s (bands at 9 k-points) and 16 s (with a search for the band edges over many further k-points) on 16 vCPUs (Intel Xeon).", "Together these used 19 vCPU-minutes."]}}